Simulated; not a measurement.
{"formula": "Ti2V2O7", "space_group": "P1", "property": "lattice thermal conductivity", "of": {"temperature_K": 300}, "method": {"name": "the phonons' Boltzmann equation by relaxation times, with three-phonon and isotope scattering but none by spins, and wave-like tunnelling between branches, on forces from r²SCAN+U", "program": "The DFT code and phono3py 4.13, with our own scripts for the force constants", "known_error": "In our tests near 300 K, some in PBEsol, crystals that were too anharmonic for this method or had imaginary modes came out at 0.3 to 4 times the measured value."}, "notes": ["The crystal is taken as perfectly ordered, and any mixing of its elements on one kind of site, as in a solid solution, would usually lower the conductivity, and greatly if their masses differ widely.", "The forces are those of the ferromagnetic state that was calculated, at 0 K. Heat that the spins carry is left out, and so is their scattering of phonons. That scattering would lower the lattice's part, above all where the spins are disordered. In our test at 300 K, MnF₂, MnO and MnTe, and NiO and Fe₂O₃ with a U, came out at 0.7 to 1.4 times their measured conductivities, but Cr₂O₃ at 3.4 times.", "An element's sites are numbered in the order in which the structure lists them.", "Wavevectors q are in the reciprocal axes of the conventional cell.", "The remaining notes are on the crystal's structure and ground state.", "In our tests on oxides, the gap in r²SCAN with a U missed measured ones by 0.5 eV on average, and was about as often too wide as too narrow.", "r²SCAN+U can choose the wrong magnetic order, or give one to a crystal that really has none.", "With a U, an order of the d orbitals can distort a crystal far more than it really does."], "caution": "Some of these results are doubtful; see the notes after them.", "values": {"conductivity_W_per_m_K": null}, "structure": {"cell": {"a": 5.086, "b": 5.223, "c": 5.331, "alpha": 103.14, "beta": 103.51, "gamma": 92.72}, "sites": [["Ti", "1a", 0, 0, 0], ["Ti", "1a", 0.0188, 0.2503, 0.5436], ["V", "1a", 0.4654, 0.8149, 0.5677], ["V", "1a", 0.5639, 0.4347, 0.9595], ["O", "1a", 0.1564, 0.9667, 0.3453], ["O", "1a", 0.2721, 0.5358, 0.6795], ["O", "1a", 0.2752, 0.1013, 0.8558], ["O", "1a", 0.5174, 0.6393, 0.2585], ["O", "1a", 0.7404, 0.1508, 0.6942], ["O", "1a", 0.7805, 0.699, 0.8377], ["O", "1a", 0.8527, 0.2796, 0.2024]], "relaxed_in": "r²SCAN+U (U = 1.4 eV on Ti and 1 eV on V)", "starting_structure": "a calculated one from the Alexandria database"}, "ground_state": {"method": "r²SCAN+U", "program": "dft", "energy_above_hull_meV_per_atom": 86, "magnetic_order": "ferromagnetic", "kind_of_order_is_decided_in_this_method": false}, "notes_on_the_results": {"notes": ["The conductivity isn't settled, since the fitted force constants give imaginary phonons, among them one of 21i cm⁻¹ at q = (0, 0, 1/2) (in the Brillouin zone of P1), with 58% of its kinetic energy on O (15% on O4 and 14% on O6) and 36% on Ti (22% on Ti2 and 14% on Ti1), so the crystal may be unstable at 0 K in this method, though the error from the fit or the k-points can be as large in a soft mode.", "With the imaginary modes simply left out, phono3py gives 4.3 W/(m K) at 300 K, as a mean over directions, with principal values from 3.4 to 5.5. That is by relaxation times and tunnelling, and without four-phonon scattering. It may be far off, and counts as no value. In our test in DFT, five real crystals with modes of up to 110i cm⁻¹ came out at 0.3 to 1.9 times their measured conductivities.", "A separate calculation of its harmonic spectrum, by frozen waves, found no imaginary mode at its own wavevectors.", "The remaining notes are on the crystal's structure and ground state.", "The crystal's relaxation began in space group P-1 with 11 atoms in the primitive cell, and didn't keep that symmetry.", "The magnetic order is undecided, since the lowest states are too close to rank with confidence.", "The gap depends on the order: in r²SCAN+U and on the same k-points, another state, with opposed spins and no net moment, has a gap that is 0.15 eV wider."]}, "run_times": {"this_property": ["Drawing of randomly displaced supercells: 3 s on 4 vCPUs (Intel Xeon).", "r²SCAN+U single point, 300 runs (spin-polarised): from 16 s (44 atoms, 12 k-points) to 1.7 min (55 atoms, 36 k-points) on 16 vCPUs (AMD EPYC), summing to 2.7 h.", "PBEsol+U single point, 4 runs (11 atoms, spin-polarised): from 7 s (48 k-points, light settings) to 22 s (96 k-points) on 4 vCPUs (AMD EPYC), summing to 56 s.", "PBEsol+U single point (11 atoms, 384 k-points, spin-polarised): 18 s on 16 vCPUs (AMD EPYC).", "PBEsol+U search for the lowest filling of the orbitals, 2 runs (11 atoms, 18 k-points, spin-polarised, light settings): 5 to 21 s each on 4 vCPUs (AMD EPYC).", "PBEsol+U relaxation, 2 runs (11 atoms, spin-polarised): 25 s (320 k-points, 2 steps) and 32 s (144 k-points, 8 steps) on 16 vCPUs (AMD EPYC).", "PBEsol+U single point with band energies, 2 runs (11 atoms, 320 k-points, spin-polarised): 19 s (bands at 14 k-points) and 31 s (bands at 486 k-points) on 16 vCPUs (AMD EPYC).", "PBEsol+U DFPT permittivity and Born charges with their ground state (11 atoms, 180 k-points, further k-points of its own for the field's response, spin-polarised): 84 s on 16 vCPUs (AMD EPYC).", "phono3py, harmonic phonons, after a fit of force constants to given forces (11 atoms, 891 q-points): 14 min on 16 vCPUs (AMD EPYC).", "phono3py, phonon Boltzmann transport by relaxation times with three-phonon scattering, after a fit of force constants to given forces (11 atoms, 891 q-points): 25 min on 16 vCPUs (AMD EPYC).", "Together these used 54 vCPU-hours."]}}